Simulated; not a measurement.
{"formula": "Nb4Cr5MnFe2", "space_group": "Amm2", "property": "plasma frequency and Fermi velocity", "method": {"name": "r²SCAN", "program": "The DFT code and BoltzTraP2 26.3.1", "known_error": "In our tests on 28 metals, its plasma frequencies missed the measured ones by 13% in the median and were mostly too high, most of all in the magnets Fe and FeSn, at 1.7 and 2.6 times the measured."}, "notes": ["BoltzTraP2 interpolated the bands from 946 irreducible k-points. The sums over the Fermi surface are at 300 K, without spin–orbit coupling. The plasma frequency is Drude's, unscreened. All electrons are taken to have one mean free path λ, which isn't calculated. Correlations that make electrons heavier are left out.", "These are the figures of the magnetic order that is given, and can change much with that order.", "The remaining notes are on the crystal's structure and ground state.", "r²SCAN puts the magnetic metals Cr, Fe and Co too low in energy beside many of their compounds, so one that has been made can seem unstable, most of all where that element is among its competing phases.", "r²SCAN can give a metal moments that are too large, or that the real one lacks, and can choose the wrong order."], "caution": "The crystal's structure or ground state is in some doubt; see the notes after the results.", "structure": {"cell": {"a": 7.969, "b": 4.835, "c": 8.68}, "sites": [["Nb", "4c", 0.1879, 0, 0], ["Nb", "4c", 0.3102, 0, 0.3318], ["Cr", "2a", 0, 0, 0.4962], ["Cr", "4c", 0.2437, 0, 0.6655], ["Cr", "4e", 0.5, 0.2495, 0.0842], ["Mn", "2b", 0.5, 0, 0.8383], ["Fe", "4d", 0, 0.2457, 0.2513]], "relaxed_in": "r²SCAN", "starting_structure": "a calculated one, made by putting other elements into a structure from the Materials Project or the Crystallography Open Database and relaxing it with the learned potential PET-OMat"}, "values": {"plasma_frequency_eV": 1.93, "rms_fermi_velocity_1e5_m_per_s": 1.49, "resistivity_times_mean_free_path_1e-16_ohm_m2": 22.1, "lowest_plasma_frequency_eV": 1.58, "highest_plasma_frequency_eV": 2.18, "resistivity_times_mean_free_path_along_best_axis_1e-16_ohm_m2": 19.0, "resistivity_times_mean_free_path_along_worst_axis_1e-16_ohm_m2": 29.7, "spin_polarisation_of_current_percent": 4}, "ground_state": {"method": "r²SCAN", "program": "dft", "energy_above_hull_meV_per_atom": 140, "magnetic_order": "ferrimagnetic", "kind_of_order_is_decided_in_this_method": false}, "notes_on_the_results": {"notes": ["The plasma frequency is 2.18 eV along b, 2.00 along a and 1.58 along c, with a root mean square of 1.93.", "The resistivity times λ is 19.0 × 10⁻¹⁶ Ω m² along b, 20.3 along a and 29.7 along c, with a harmonic mean of 22.1.", "The mean plasma frequency is 1.39 eV for the majority spin and 1.34 eV for the minority spin, which add in squares. In these sums the two spins have 0.40 and 0.50 states per eV and atom, with root-mean-square velocities of 1.60 and 1.38 × 10⁵ m/s. With one relaxation time, the current's spin polarisation is 4%, in favour of the majority spin.", "The remaining notes are on the crystal's structure and ground state.", "The magnetic order is undecided, since the lowest states are too close to rank with confidence.", "In its magnetic order, a distortion strains the crystal by up to 0.9%, which is averaged out in the structure that is given."]}, "run_times": {"this_property": ["r²SCAN single point with band energies, 6 runs (12 atoms, 600 k-points, spin-polarised): from 77 s (bands at 138 k-points) to 2.2 min (bands at 320 k-points) on 16 vCPUs (AMD EPYC), summing to 11 min.", "BoltzTraP2, band interpolation and Boltzmann transport, 3 runs (12 atoms, 17 bands): from 7 s (138 irreducible k-points) to 15 s (946 irreducible k-points) on 4 vCPUs (AMD EPYC), summing to 29 s.", "Together these used 2.9 vCPU-hours."]}}